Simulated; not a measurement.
{"formula": "TaNb2O7F", "space_group": "Cmmm", "property": "electronic permittivity and Born charges", "method": {"name": "HSE06 perturbation theory, with the ions held, on the structure from r²SCAN", "program": "dft", "known_error": "In our tests of HSE06 on 19 crystals without moments, the electronic permittivity was typically 2% from the measured one, and at worst 35% too low."}, "notes": ["The indices and the reflectance, at normal incidence, hold well below the gap and above the vibrations, and the polarisability is by Clausius and Mossotti's relation. A single permittivity is a mean over directions, and the single index and the reflectance follow from the mean electronic permittivity. The principal indices are listed lowest first, and the birefringence is their spread.", "Tensors have x along a and y in the plane of a and b, and a Born tensor is that of the atom at its site's listed position, with a row for each direction of the field. An element's sites are numbered in the structure's order.", "The values leave out spin–orbit coupling.", "The remaining notes are on the crystal's structure and ground state.", "The gap in r²SCAN is typically 20 to 30% too narrow, by our tests."], "caution": "Some of these results are doubtful; see the notes after them.", "values": {"electronic_permittivity": 5.22, "refractive_index": 2.28, "principal_refractive_indices": [2.1, 2.142, 2.579], "birefringence": 0.479, "reflectance_below_the_gap": 0.153, "electronic_polarisability_Å3_per_formula_unit": 18.5, "electronic_permittivity_tensor": [[4.59, 0, 0], [0, 4.41, 0], [0, 0, 6.65]], "born_charges_e": [{"site": "Ta", "mean": 8.1, "tensor": [[5.4, 0, 0], [0, 9.17, 0], [0, 0, 9.73]]}, {"site": "Nb", "mean": 7.79, "tensor": [[7.15, 0, 0], [0, 5.31, 0], [0, 0, 10.91]]}, {"site": "O1", "mean": -3.38, "tensor": [[-1.09, 0, 0], [0, -1.49, 0], [0, 0, -7.55]]}, {"site": "O2", "mean": -3.69, "tensor": [[-1.29, 0, 0], [0, -1.02, 0], [0, 0, -8.75]]}, {"site": "O3", "mean": -2.8, "tensor": [[-3.79, -0.81, 0], [-0.67, -3.23, 0], [0, 0, -1.4]]}, {"site": "F", "mean": -1.71, "tensor": [[-0.9, 0, 0], [0, -3.34, 0], [0, 0, -0.89]]}]}, "structure": {"cell": {"a": 6.454, "b": 10.718, "c": 3.841}, "sites": [["Ta", "2a", 0, 0, 0], ["Nb", "4i", 0, 0.3018, 0], ["O", "2d", 0, 0, 0.5], ["O", "4j", 0, 0.315, 0.5], ["O", "8p", 0.1911, 0.1461, 0], ["F", "2b", 0.5, 0, 0]], "relaxed_in": "r²SCAN", "starting_structure": "a calculated one, made by putting other elements into a structure from the Materials Project or the Crystallography Open Database and relaxing it with the learned potential PET-OMat"}, "ground_state": {"method": "r²SCAN", "program": "dft", "energy_above_hull_meV_per_atom": 9, "magnetic_order": "none"}, "notes_on_the_results": {"notes": ["The structure's stability wasn't tested in HSE06. In r²SCAN a vibration at Γ is imaginary, at 227i cm⁻¹."]}, "run_times": {"this_property": ["HSE06 single point (11 atoms, 45 k-points): 10 s on 16 vCPUs (AMD EPYC).", "HSE06 DFPT permittivity and Born charges with their ground state (11 atoms, 45 k-points, further k-points of its own for the field's response): 44 s on 16 vCPUs (AMD EPYC).", "Together these used 14 vCPU-minutes."]}}